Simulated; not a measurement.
{"material": "NbRh on diamond(110)", "family": "contacts to diamond", "design": {"semiconductor": "diamond", "face": "(110)", "contact": "NbRh", "termination": null}, "name": "NbRh on diamond(110)", "semiconductor": "diamond", "semiconductor_face": "(110)", "contact": "NbRh", "contact_structure": "relaxed from COD 2310202", "contact_space_group": "P4/mmm", "spin": "none, so any magnetic order is left out", "terminating_element": null, "segregated_element": null, "method": "Periodic cells of alternating semiconductor and contact, each with two interfaces and its own orientation of the contact, which takes the strain. The learned potential PET-MAD chose each cell's endings and arrangement. Our DFT code then relaxed all but the semiconductor's middle in r²SCAN (PAW, 480 eV). A barrier joins r²SCAN's Fermi level to the bulk's HSE06 band edges through the electrostatic potential in that middle, with spin–orbit coupling in the valence edge. It and the interface energy are means of the cell's two interfaces. The interface energy is against the bulk semiconductor and the strained contact, whose strain energy is the learned potential's, at the chemical potentials given, which are in the middle of any range that is left free, and against the pure element for any added atoms. That with no reservoir has each cell at the potentials that favour it least, of those that the two crystals allow. A relaxation has settled once its forces are under 0.12 eV/Å and the next step promises under 0.03 eV, or once they are under 0.35 eV/Å and two steps have gained under 0.03 eV.", "check_against_measurements": {"summary": "This method failed its comparison with measurements on such contacts. Against published hole barriers of 38 contacts on bare or terminated diamond, it was 0.62 eV off (root mean square), and 0.31 eV too high on average. The difference between two contacts or terminations was 0.66 eV off, which ties with the 0.67 eV of predicting none. Compounds and interface energies are unchecked. That comparison came before terminated faces were made to keep their order, and a rerun of most of those cases was no better. The calculated gap is 5.30 eV, against a measured 5.47 (as quoted by Baumann and Nemanich, Journal of Applied Physics 83, 2072, 1998). So these values are this method's, and aren't known to be a real contact's.", "properties": {}}, "notes": ["with one cell, the barrier is that of the arrangement found, and another search could give a different one", "every interface is clean and at 0 K; the search lets the outer 3 to 4 Å of each crystal mix, which for a reactive metal can take up most or all of the contact, as that may be only 11 Å thick", "the search is short and can miss the lowest arrangement, and the barriers have no image lowering or band bending", "the k-mesh is shifted to leave out the zone's centre, so states at a band's very edge aren't sampled; a negative barrier means that the Fermi level lies in the band, and its size is rough", "VASP supplied the band edges' small steps from the k-mesh to the true extrema, and the spin–orbit shift"], "electron_barrier_eV": 4.19, "hole_barrier_eV": 1.11, "hse06_band_gap_eV": 5.3, "interface_energy_J_per_m2": 3.73, "interface_energy_with_no_reservoir_J_per_m2": 3.93, "values_are": "means over the cells", "cells_without_a_result": 0, "barrier_standard_error_eV": 0.14, "barrier_standard_error_is": "from the 0.14 eV by which such a contact's cells usually scatter", "chemical_potentials_against_the_elements_eV": {"C": 0.0, "Nb": -0.45, "Rh": -0.45}, "cells": [{"contact_face": "(111)", "contact_strains_percent": [2.1, 0.3], "area_angstrom2": 53.8, "formula": "C144Nb21Rh24", "electron_barrier_eV": 4.19, "hole_barrier_eV": 1.11, "interface_energy_J_per_m2": 3.73, "k_mesh": [4, 4, 1], "largest_force_eV_per_angstrom": 0.213, "relaxation_settled": true, "thickest_mixed_layer_angstrom": 0.0, "contact_atoms": 45, "contact_atoms_over_3.6_angstrom_from_the_semiconductors": 27, "structure_from_the_learned_potential": {"lattice_angstrom": [[2.518, 7.121, 0.0], [-7.553, 0.0, 0.0], [3.225, 2.21, 28.856]], "species": ["Nb", "Nb", "Nb", "Rh", "Rh", "Rh", "Nb", "Nb", "Nb", "Rh", "Rh", "Rh", "C", "C", "C", "C", "C", "C", "C", "C", "C", "C", "C", "C", "C", "C", "C", "C", "C", "C", "C", "C", "C", "C", "C", "C", "C", "C", "C", "C", "C", "C", "C", "C", "C", "C", "C", "C", "C", "C", "C", "C", "C", "C", "C", "C", "C", "C", "C", "C", "C", "C", "C", "C", "C", "C", "C", "C", "C", "C", "C", "C", "C", "C", "C", "C", "C", "C", "C", "C", "C", "C", "C", "C", "C", "C", "C", "C", "C", "C", "C", "C", "C", "C", "C", "C", "C", "C", "C", "C", "C", "C", "C", "C", "C", "C", "C", "C", "C", "C", "C", "C", "C", "C", "C", "C", "C", "C", "C", "C", "C", "C", "C", "C", "C", "C", "C", "C", "C", "C", "C", "C", "C", "C", "C", "C", "C", "C", "C", "C", "C", "C", "C", "C", "C", "C", "C", "C", "C", "C", "C", "C", "C", "C", "C", "C", "Rh", "Rh", "Rh", "Nb", "Nb", "Nb", "Rh", "Rh", "Rh", "Nb", "Nb", "Nb", "Rh", "Rh", "Rh", "Nb", "Nb", "Nb", "Rh", "Rh", "Rh", "Nb", "Nb", "Nb", "Rh", "Rh", "Rh", "Nb", "Nb", "Nb", "Rh", "Rh", "Rh"], "cartesian_positions_angstrom": [[1.13, 3.699, -11.0], [-3.1, 6.115, -10.997], [-2.557, 1.146, -10.854], [-0.397, 5.627, -10.062], [-3.896, 3.435, -10.036], [0.166, 1.339, -10.14], [-5.268, 5.951, -8.978], [-1.356, 3.187, -8.761], [-5.014, 1.112, -8.712], [-2.643, 5.337, -8.612], [-1.992, 0.524, -8.458], [1.279, 3.623, -8.457], [0.015, 6.218, -6.945], [-3.785, 1.838, -6.932], [-1.27, 5.421, -6.904], [-1.277, 1.793, -6.896], [0.034, 2.599, -6.918], [-2.506, 2.649, -6.9], [1.259, 5.332, -6.9], [-6.264, 1.746, -6.885], [-5.071, 2.622, -6.886], [-3.772, 5.418, -6.853], [-5.041, 6.19, -6.854], [-2.514, 6.251, -6.828], [-1.257, 4.443, -5.694], [-2.515, 3.572, -5.683], [-3.774, 4.427, -5.683], [-5.035, 3.571, -5.672], [-2.514, 0.007, -5.673], [0.004, 3.55, -5.673], [-3.77, 0.908, -5.675], [-1.256, 0.88, -5.652], [1.261, 4.432, -5.66], [-6.3, 0.883, -5.647], [-0.007, 0.011, -5.666], [-5.03, 0.048, -5.651], [-1.255, 5.343, -4.412], [-5.037, 2.666, -4.412], [-6.302, 1.783, -4.397], [-0.004, 6.234, -4.408], [-1.261, 1.791, -4.405], [-3.776, 5.337, -4.416], [1.252, 5.341, -4.404], [-0.001, 2.67, -4.399], [-2.52, 2.679, -4.411], [-3.77, 1.787, -4.405], [-5.038, 6.227, -4.409], [-2.514, 6.229, -4.405], [-2.518, 0.0, -3.147], [-1.259, 4.451, -3.147], [-2.518, 3.561, -3.147], [-3.777, 0.89, -3.147], [-7.553, 0.0, -3.147], [1.259, 4.451, -3.147], [0.0, 3.561, -3.147], [-1.259, 0.89, -3.147], [-5.036, 0.0, -3.147], [-3.777, 4.451, -3.147], [-5.036, 3.561, -3.147], [-6.294, 0.89, -3.147], [-1.259, 1.78, -1.888], [0.0, 6.231, -1.888], [-1.259, 5.341, -1.888], [-2.518, 2.67, -1.888], [-6.294, 1.78, -1.888], [-5.036, 6.231, -1.888], [1.259, 5.341, -1.888], [0.0, 2.67, -1.888], [-3.777, 1.78, -1.888], [-2.518, 6.231, -1.888], [-3.777, 5.341, -1.888], [-5.036, 2.67, -1.888], [0.0, 3.561, -0.629], [-1.259, 0.89, -0.629], [-2.518, 0.0, -0.629], [-1.259, 4.451, -0.629], [-5.036, 3.561, -0.629], [-6.294, 0.89, -0.629], [0.0, 0.0, -0.629], [1.259, 4.451, -0.629], [-2.518, 3.561, -0.629], [-3.777, 0.89, -0.629], [-5.036, 0.0, -0.629], [-3.777, 4.451, -0.629], [1.259, 5.341, 0.629], [0.0, 2.67, 0.629], [-1.259, 1.78, 0.629], [0.0, 6.231, 0.629], [-3.777, 5.341, 0.629], [-5.036, 2.67, 0.629], [-6.294, 1.78, 0.629], [-5.036, 6.231, 0.629], [-1.259, 5.341, 0.629], [-2.518, 2.67, 0.629], [-3.777, 1.78, 0.629], [-2.518, 6.231, 0.629], [-7.553, 0.0, 1.888], [1.259, 4.451, 1.888], [0.0, 3.561, 1.888], [-1.259, 0.89, 1.888], [-5.036, 0.0, 1.888], [-3.777, 4.451, 1.888], [-5.036, 3.561, 1.888], [-6.294, 0.89, 1.888], [-2.518, 0.0, 1.888], [-1.259, 4.451, 1.888], [-2.518, 3.561, 1.888], [-3.777, 0.89, 1.888], [-6.294, 1.78, 3.147], [-5.036, 6.231, 3.147], [1.259, 5.341, 3.147], [0.0, 2.67, 3.147], [-3.777, 1.78, 3.147], [-2.518, 6.231, 3.147], [-3.777, 5.341, 3.147], [-5.036, 2.67, 3.147], [-1.259, 1.78, 3.147], [0.0, 6.231, 3.147], [-1.259, 5.341, 3.147], [-2.518, 2.67, 3.147], [-1.253, 4.448, 4.406], [1.261, 4.45, 4.409], [0.006, 3.555, 4.414], [-5.039, -0.003, 4.404], [-2.511, -0.002, 4.412], [-3.786, 4.442, 4.408], [-5.038, 3.549, 4.411], [-3.776, 0.89, 4.411], [-1.255, 0.897, 4.408], [-6.296, 0.887, 4.416], [-2.522, 3.559, 4.408], [-0.002, -0.006, 4.418], [-2.527, 6.182, 5.649], [-1.257, 5.353, 5.656], [1.256, 5.347, 5.677], [-1.254, 1.802, 5.671], [-5.038, 2.658, 5.688], [0.005, 6.219, 5.671], [-3.783, 5.323, 5.674], [0.004, 2.68, 5.685], [-5.037, 6.223, 5.682], [-2.519, 2.664, 5.679], [-6.298, 1.786, 5.7], [-3.779, 1.794, 5.689], [-5.04, -0.027, 6.831], [-3.784, 0.801, 6.855], [-2.509, 0.039, 6.862], [-5.046, 3.576, 6.911], [-2.491, 3.621, 6.892], [-1.257, 0.896, 6.91], [-1.283, 4.481, 6.89], [1.277, 4.429, 6.913], [-0.03, 3.624, 6.927], [-6.275, 0.814, 6.909], [-3.778, 4.405, 6.939], [-0.01, 0.02, 6.948], [-5.54, 5.695, 8.466], [-1.278, 2.603, 8.464], [-4.901, 0.89, 8.619], [-6.194, 3.035, 8.761], [-2.527, 5.127, 8.722], [-2.274, 0.267, 8.984], [-0.153, 4.877, 10.142], [-3.647, 2.789, 10.044], [-7.14, 0.588, 10.074], [-4.983, 5.067, 10.859], [-1.126, 2.514, 11.005], [-1.911, 7.241, 11.008], [-2.528, 4.789, 11.713], [0.732, 7.119, 11.779], [-6.039, 2.687, 11.602], [0.086, 4.685, 12.824], [-4.138, 7.125, 12.666], [-3.437, 2.239, 12.674], [-4.819, 4.49, 13.493], [-1.457, 6.776, 13.592], [-0.678, 2.068, 13.544], [-2.161, 4.205, 14.426], [1.258, 6.593, 14.514], [-5.568, 1.825, 14.346], [0.505, 3.932, 15.369], [-3.629, 6.346, 15.32], [-2.85, 1.64, 15.279], [-4.407, 3.732, 16.032], [-0.87, 6.186, 16.186], [-0.172, 1.3, 16.196], [-1.786, 3.646, 17.146], [1.726, 5.736, 17.258], [-5.036, 1.293, 17.089]]}, "structure_relaxed_in_r2scan": {"lattice_angstrom": [[2.518, 7.121, 0.0], [-7.553, 0.0, 0.0], [3.304, 2.458, 28.896]], "species": ["Nb", "Nb", "Nb", "Rh", "Rh", "Rh", "Nb", "Nb", "Nb", "Rh", "Rh", "Rh", "C", "C", "C", "C", "C", "C", "C", "C", "C", "C", "C", "C", "C", "C", "C", "C", "C", "C", "C", "C", "C", "C", "C", "C", "C", "C", "C", "C", "C", "C", "C", "C", "C", "C", "C", "C", "C", "C", "C", "C", "C", "C", "C", "C", "C", "C", "C", "C", "C", "C", "C", "C", "C", "C", "C", "C", "C", "C", "C", "C", "C", "C", "C", "C", "C", "C", "C", "C", "C", "C", "C", "C", "C", "C", "C", "C", "C", "C", "C", "C", "C", "C", "C", "C", "C", "C", "C", "C", "C", "C", "C", "C", "C", "C", "C", "C", "C", "C", "C", "C", "C", "C", "C", "C", "C", "C", "C", "C", "C", "C", "C", "C", "C", "C", "C", "C", "C", "C", "C", "C", "C", "C", "C", "C", "C", "C", "C", "C", "C", "C", "C", "C", "C", "C", "C", "C", "C", "C", "C", "C", "C", "C", "C", "C", "Rh", "Rh", "Rh", "Nb", "Nb", "Nb", "Rh", "Rh", "Rh", "Nb", "Nb", "Nb", "Rh", "Rh", "Rh", "Nb", "Nb", "Nb", "Rh", "Rh", "Rh", "Nb", "Nb", "Nb", "Rh", "Rh", "Rh", "Nb", "Nb", "Nb", "Rh", "Rh", "Rh"], "cartesian_positions_angstrom": [[1.15, 3.634, -11.011], [-3.227, 5.932, -10.975], [-2.55, 1.016, -10.922], [-0.451, 5.553, -10.121], [-3.856, 3.196, -10.034], [0.077, 1.261, -10.201], [-5.423, 5.954, -8.959], [-1.3, 3.165, -8.781], [-5.135, 0.983, -8.743], [-2.734, 5.224, -8.605], [-2.434, 0.692, -8.461], [1.322, 3.597, -8.471], [0.007, 6.206, -6.944], [-3.741, 1.813, -6.938], [-1.28, 5.399, -6.891], [-1.296, 1.807, -6.901], [0.02, 2.605, -6.918], [-2.503, 2.681, -6.869], [1.252, 5.337, -6.907], [-6.275, 1.734, -6.894], [-5.063, 2.601, -6.911], [-3.775, 5.427, -6.812], [-5.032, 6.199, -6.86], [-2.522, 6.236, -6.828], [-1.26, 4.441, -5.685], [-2.518, 3.581, -5.666], [-3.778, 4.43, -5.678], [-5.029, 3.55, -5.684], [-2.517, 0.006, -5.679], [-0.004, 3.553, -5.686], [-3.769, 0.902, -5.67], [-1.259, 0.878, -5.671], [1.261, 4.421, -5.682], [-6.297, 0.873, -5.655], [-0.009, 0.01, -5.666], [-5.028, 0.046, -5.644], [-1.249, 5.343, -4.41], [-5.036, 2.661, -4.408], [-6.302, 1.777, -4.405], [0.005, 6.232, -4.413], [-1.257, 1.785, -4.408], [-3.781, 5.345, -4.406], [1.258, 5.331, -4.412], [-0.001, 2.671, -4.408], [-2.514, 2.675, -4.4], [-3.769, 1.788, -4.406], [-5.042, 6.228, -4.403], [-2.51, 6.227, -4.404], [-2.518, 0.0, -3.147], [-1.259, 4.451, -3.147], [-2.518, 3.561, -3.147], [-3.777, 0.89, -3.147], [-7.553, 0.0, -3.147], [1.259, 4.451, -3.147], [0.0, 3.561, -3.147], [-1.259, 0.89, -3.147], [-5.036, 0.0, -3.147], [-3.777, 4.451, -3.147], [-5.036, 3.561, -3.147], [-6.294, 0.89, -3.147], [-1.259, 1.78, -1.888], [0.0, 6.231, -1.888], [-1.259, 5.341, -1.888], [-2.518, 2.67, -1.888], [-6.294, 1.78, -1.888], [-5.036, 6.231, -1.888], [1.259, 5.341, -1.888], [0.0, 2.67, -1.888], [-3.777, 1.78, -1.888], [-2.518, 6.231, -1.888], [-3.777, 5.341, -1.888], [-5.036, 2.67, -1.888], [0.0, 3.561, -0.629], [-1.259, 0.89, -0.629], [-2.518, 0.0, -0.629], [-1.259, 4.451, -0.629], [-5.036, 3.561, -0.629], [-6.294, 0.89, -0.629], [0.0, 0.0, -0.629], [1.259, 4.451, -0.629], [-2.518, 3.561, -0.629], [-3.777, 0.89, -0.629], [-5.036, 0.0, -0.629], [-3.777, 4.451, -0.629], [1.259, 5.341, 0.629], [0.0, 2.67, 0.629], [-1.259, 1.78, 0.629], [0.0, 6.231, 0.629], [-3.777, 5.341, 0.629], [-5.036, 2.67, 0.629], [-6.294, 1.78, 0.629], [-5.036, 6.231, 0.629], [-1.259, 5.341, 0.629], [-2.518, 2.67, 0.629], [-3.777, 1.78, 0.629], [-2.518, 6.231, 0.629], [-7.553, 0.0, 1.888], [1.259, 4.451, 1.888], [0.0, 3.561, 1.888], [-1.259, 0.89, 1.888], [-5.036, 0.0, 1.888], [-3.777, 4.451, 1.888], [-5.036, 3.561, 1.888], [-6.294, 0.89, 1.888], [-2.518, 0.0, 1.888], [-1.259, 4.451, 1.888], [-2.518, 3.561, 1.888], [-3.777, 0.89, 1.888], [-6.294, 1.78, 3.147], [-5.036, 6.231, 3.147], [1.259, 5.341, 3.147], [0.0, 2.67, 3.147], [-3.777, 1.78, 3.147], [-2.518, 6.231, 3.147], [-3.777, 5.341, 3.147], [-5.036, 2.67, 3.147], [-1.259, 1.78, 3.147], [0.0, 6.231, 3.147], [-1.259, 5.341, 3.147], [-2.518, 2.67, 3.147], [-1.256, 4.45, 4.402], [1.259, 4.447, 4.407], [0.001, 3.563, 4.406], [-5.04, -0.002, 4.407], [-2.514, -0.002, 4.405], [-3.781, 4.444, 4.408], [-5.037, 3.556, 4.401], [-3.773, 0.885, 4.406], [-1.259, 0.892, 4.406], [-6.297, 0.886, 4.409], [-2.519, 3.564, 4.411], [-0.001, 0.001, 4.413], [-2.524, 6.182, 5.652], [-1.257, 5.352, 5.654], [1.258, 5.35, 5.671], [-1.256, 1.803, 5.675], [-5.039, 2.649, 5.665], [0.007, 6.216, 5.669], [-3.785, 5.33, 5.673], [0.003, 2.68, 5.683], [-5.039, 6.224, 5.679], [-2.521, 2.673, 5.686], [-6.297, 1.788, 5.684], [-3.778, 1.801, 5.678], [-5.031, -0.001, 6.826], [-3.778, 0.803, 6.813], [-2.522, 0.029, 6.858], [-5.05, 3.549, 6.869], [-2.49, 3.626, 6.91], [-1.254, 0.893, 6.905], [-1.278, 4.492, 6.896], [1.295, 4.423, 6.903], [-0.019, 3.624, 6.917], [-6.273, 0.834, 6.895], [-3.812, 4.416, 6.939], [-0.008, 0.025, 6.942], [-5.134, 5.531, 8.462], [-1.313, 2.625, 8.47], [-4.816, 0.971, 8.616], [-6.242, 3.039, 8.769], [-2.425, 5.219, 8.754], [-2.129, 0.264, 8.954], [-0.074, 4.936, 10.202], [-3.683, 2.992, 10.038], [-7.094, 0.641, 10.127], [-4.998, 5.174, 10.919], [-1.135, 2.558, 11.011], [-1.796, 7.376, 10.982], [-2.494, 4.945, 11.708], [0.772, 7.203, 11.799], [-6.037, 2.758, 11.628], [0.059, 4.76, 12.901], [-4.066, 7.278, 12.705], [-3.394, 2.381, 12.67], [-4.79, 4.628, 13.485], [-1.441, 6.912, 13.588], [-0.644, 2.162, 13.542], [-2.12, 4.323, 14.448], [1.258, 6.69, 14.562], [-5.498, 1.958, 14.336], [0.549, 4.019, 15.411], [-3.596, 6.485, 15.355], [-2.8, 1.734, 15.313], [-4.299, 3.888, 15.994], [-0.844, 6.264, 16.226], [-0.175, 1.368, 16.191], [-1.749, 3.702, 17.192], [1.799, 5.893, 17.266], [-5.012, 1.443, 17.1]]}}], "notes_on_the_results": {"notes": ["the search could add or remove atoms at the chemical potentials given, as if from a reservoir, and the interface energy includes what that gained; had the two crystals been their only source, with pure elements left over, the same cells would give 3.93 J/m², or less if those elements reacted in turn"]}, "run_times": ["structure search with the learned potential PET-MAD, 3 runs (131 to 189 atoms): 637 to 900 s each on 16 vCPUs (Intel Xeon).", "r²SCAN relaxation in our DFT code (189 atoms): 333 s on 16 vCPUs (AMD EPYC).", "r²SCAN single point in our DFT code (189 atoms): 316 s on 16 vCPUs (AMD EPYC)."]}